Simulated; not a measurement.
{"formula": "Ce2N2Se", "space_group": "P-3m1", "property": "vacancy", "of": {"defect": "Se vacancy", "charge": 0}, "method": {"name": "r²SCAN supercell, relaxed in a fixed cell", "program": "dft", "known_error": "In 25 pure metals the vacancy's energy was 0.3 eV from the measured one on average and up to 1.1 eV off, and five vacancies other than O's in compounds with a gap were 0.2 to 1.1 eV too low; no alloy or metallic compound was checked, and of magnetic compounds only two oxides, whose O vacancies were 0.3 and 0.9 eV too high."}, "notes": ["It is in a supercell of 60 atoms that repeats every 10.5 Å.", "Without a U, a semilocal functional misjudges the 4f shell of Ce. So a vacancy that changes the number of 4f electrons may be 1 eV or more off, and in an oxide one that adds to them is probably too cheap.", "In the compound the chemical potential of Se is at most its element's, and wherever it is lower, the vacancy costs less by as much.", "This functional tends to spread electrons that may really be localised, with a distortion and a deep level, and no starting structure was made to localise a single one.", "Only the neutral defect was calculated, though in a crystal with a gap a charged one may cost less.", "The remaining notes are on the crystal's structure and ground state.", "The gap in r²SCAN is typically 20 to 30% too narrow, by our tests."], "caution": "Some of these results are doubtful; see the notes after them.", "values": {"formation_energy_with_its_atom_put_in_its_element_eV": 3.13, "the_same_with_no_atom_moved_eV": 3.63, "element_as": "trigonal Se (space group P3_121)", "change_of_net_moment_muB": null}, "structure": {"cell": {"a": 3.929, "c": 6.984}, "sites": [["Ce", "2d", "1/3", "2/3", 0.2972], ["N", "2d", "1/3", "2/3", 0.6239], ["Se", "1a", 0, 0, 0]], "relaxed_in": "r²SCAN", "starting_structure": "a calculated one from the Materials Project"}, "ground_state": {"method": "r²SCAN", "program": "dft", "energy_above_hull_meV_per_atom": 0, "magnetic_order": "none"}, "notes_on_the_results": {"notes": ["Relaxing moves the nearest atoms: 6 Ce by 0.10 Å outwards; 6 N by 0.07 Å inwards.", "It has no moment. A state with 2.0 μB lies 0.05 eV lower in this cell. It was set aside, since it lies higher once each has its estimated correction for band filling. That estimate is rough for such a vacancy, so its moment is unsure. The crystal's gap in r²SCAN is 1.10 eV, and the vacancy leaves 2.0 electrons in the conduction band or near it. Electrons or holes crowd the band of so small a cell, and an estimate of that, 0.29 eV, has been taken off the energy. Even so, the vacancy's energy can lie 0.5 eV from a lone one's.", "A learned potential (PET-OMat) gave DFT its first guess, and found no other low minimum by pushing the atoms around this vacancy."]}, "run_times": {"this_property": ["The learned potential PET-OMat, relaxations of a supercell with a vacancy (59 atoms, 1 defect position): 33 s on 16 vCPUs (AMD EPYC).", "r²SCAN relaxation in a fixed cell, 3 runs (9 k-points): from 19 s (59 atoms, 4 steps) to 31 s (59 atoms, spin-polarised, 2 steps) on 16 vCPUs (AMD EPYC), summing to 69 s.", "r²SCAN single point, 4 runs (59 atoms): from 16 s (9 k-points) to 29 s (9 k-points, spin-polarised) on 16 vCPUs (AMD EPYC), summing to 94 s.", "r²SCAN single point, 2 runs (5 atoms): 5 s (108 k-points) and 6 s (324 k-points) on 4 vCPUs (AMD EPYC).", "Together these used 53 vCPU-minutes.", "Its runs, timed or not, include those on the perfect crystal, but not any shared ones behind its element's energy."]}}